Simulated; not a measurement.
{"formula": "Sm4Ge3S12", "space_group": "R3c", "property": "phonon spectrum", "method": {"name": "harmonic phonons by finite displacements in r²SCAN", "program": "Our DFT code for the forces and phonopy 4.13 for the interpolation, with our own scripts for the force constants and sums", "known_error": "In our tests of r²SCAN on insulators without moments, the highest optical frequency at Γ, without any longitudinal shift, was typically 1.3% from the measured one (91 crystals) and the entropy at 298 K 1.2% (62), with nine in ten within about 6 and 4%, but one soft polar mode was 30% too low."}, "notes": ["The force constants are from frozen waves at 4 distinct wavevectors, on a superlattice that is at least 15 Å across.", "The LO–TO splitting is from Born charges and ε∞ found by perturbation theory in our DFT code with r²SCAN.", "The optical frequencies at Γ are without the shift of the longitudinal modes.", "The sums over the modes are given whether or not the crystal survives to each temperature, and leave out anharmonicity and thermal expansion.", "The sums also lack the part of the 4f electrons that are held in the core.", "An instability between the calculated wavevectors could be missed, as could a weak one to a uniform strain.", "The Debye temperature is that of a Debye spectrum with the same mean frequency, and can lie far from the usual one, which rests on the sound waves.", "The dispersion's lines are in the reciprocal axes of the conventional cell, and run from Γ up to the wave that doubles the primitive cell. A point with * is interpolated, which is least sure for the lowest branches, and can make a real mode imaginary. At ζ = 0 the longitudinal modes have their shift for that direction. Only the lowest and the highest modes are listed, and … stands for the rest.", "Wavevectors q are in the reciprocal axes of the conventional cell. After ≡ comes the shortest equivalent one.", "Our tests of these vibrations against measurement had no crystal with a partly filled 4f shell in the core.", "The remaining notes are on the crystal's structure and ground state.", "Sm is calculated as trivalent, with its 4f electrons held in the core, so their moment and levels are left out. Its PAW file is pslibrary's, regenerated with an added f projector that was set by agreement with VASP.", "Sm's empty 4f level may really lie below the conduction band, and narrow the gap.", "The gap in r²SCAN is usually too narrow, unless a real 4f level lies inside it."], "structure": {"cell": {"a": 19.312, "c": 7.896}, "sites": [["Sm", "6a", 0, 0, 0], ["Sm", "18b", 0.0064, 0.2345, 0.2154], ["Ge", "18b", 0.1467, 0.4678, 0.3299], ["S", "18b", 0.0633, 0.3927, 0.5317], ["S", "18b", 0.0884, 0.2023, 0.505], ["S", "18b", 0.1231, 0.0592, 0.2498], ["S", "18b", 0.1516, 0.3789, 0.1637]], "relaxed_in": "r²SCAN", "starting_structure": "a calculated one from the Materials Project"}, "values": {"has_imaginary_modes": false, "highest_frequency_cm-1": 427, "optical_frequencies_at_gamma_cm-1": [14, 14, 45, 46, 46, 56, 56, 57, 61, 67, 67, 77, 81, 81, 81, 84, 84, 91, 96, 96, 96, 104, 106, 106, 113, 113, 118, 120, 120, 124, 125, 125, 126, 126, 130, 131, 138, 139, 139, 140, 148, 148, 156, 156, 162, 163, 163, 172, 177, 177, 179, 183, 187, 187, 190, 195, 195, 202, 202, 210, 212, 212, 217, 221, 221, 223, 226, 226, 233, 237, 237, 239, 243, 243, 244, 249, 249, 258, 267, 267, 269, 275, 275, 275, 285, 296, 296, 367, 367, 367, 368, 371, 371, 377, 377, 380, 381, 381, 386, 399, 399, 403, 403, 406, 406, 416, 416, 418, 418, 420, 423], "highest_longitudinal_frequency_at_gamma_cm-1": 427, "frequencies_at_zone_boundary_cm-1": {"q = (0, 1/2, 1) ≡ (1/2, 1/2, 0)": [21, 24, 26, 34, 38, 39, 42, 42, 54, 56, 59, 63, 65, 68, 72, 72, 83, 83, 88, 88, 92, 93, 96, 99, 102, 102, 110, 112, 117, 118, 120, 121, 123, 124, 125, 125, 126, 130, 131, 137, 139, 140, 144, 146, 150, 152, 155, 163, 163, 166, 170, 175, 176, 179, 187, 187, 191, 192, 192, 201, 205, 206, 208, 209, 210, 216, 217, 219, 225, 228, 230, 231, 236, 237, 239, 243, 245, 247, 252, 252, 263, 269, 271, 271, 272, 275, 281, 290, 296, 298, 366, 367, 368, 369, 372, 372, 377, 378, 379, 382, 385, 387, 399, 399, 403, 406, 406, 408, 415, 416, 417, 423, 424, 426], "q = (1/2, 0, 1/2)": [37, 37, 41, 41, 49, 49, 54, 54, 58, 58, 67, 67, 74, 74, 79, 79, 88, 88, 90, 90, 94, 94, 98, 98, 102, 102, 104, 104, 111, 111, 112, 112, 122, 122, 124, 124, 127, 127, 132, 132, 136, 136, 147, 147, 151, 151, 152, 152, 169, 169, 173, 173, 179, 179, 184, 184, 191, 191, 199, 199, 205, 205, 208, 208, 213, 213, 219, 219, 223, 223, 230, 230, 238, 238, 244, 244, 250, 250, 256, 256, 259, 259, 263, 263, 286, 286, 287, 287, 290, 290, 368, 368, 370, 370, 374, 374, 378, 378, 381, 381, 384, 384, 396, 396, 404, 404, 408, 408, 416, 416, 420, 420, 424, 424], "q = (0, 0, 3/2) ≡ (0, 1, 1/2)": [45, 45, 45, 45, 47, 47, 58, 58, 58, 58, 65, 65, 74, 74, 74, 74, 81, 81, 88, 88, 88, 88, 96, 96, 107, 107, 107, 107, 113, 113, 118, 118, 120, 120, 120, 120, 132, 132, 133, 133, 133, 133, 149, 149, 151, 151, 151, 151, 170, 170, 174, 174, 174, 174, 188, 188, 188, 188, 202, 202, 204, 204, 204, 204, 212, 212, 220, 220, 220, 220, 227, 227, 244, 244, 246, 246, 246, 246, 255, 255, 255, 255, 265, 265, 287, 287, 287, 287, 292, 292, 370, 370, 370, 370, 373, 373, 378, 378, 378, 378, 385, 385, 396, 396, 405, 405, 405, 405, 420, 420, 420, 420, 421, 421]}, "dispersion_cm-1": {"(ζ, 0, 0)": {"ζ = 0": [0, 0, 0, 14, 24, 45, 46, 46, 56, 56, 57, 61, 67, 69, 77, 81, 81, 81, 84, 85, "…", 416, 418, 420, 423, 427], "ζ = 3/4*": [20, 23, 27, 29, 38, 38, 43, 44, 55, 57, 59, 60, 66, 67, 70, 80, "…", 416, 417, 423, 424, 426], "ζ = 3/2": [21, 24, 26, 34, 38, 39, 42, 42, 54, 56, 59, 63, 65, 68, 72, "…", 416, 417, 423, 424, 426]}, "(ζ, ζ, 0)": {"ζ = 0": [0, 0, 0, 14, 24, 45, 46, 46, 56, 56, 57, 61, 67, 69, 77, 81, 81, 81, 84, 85, "…", 416, 418, 420, 423, 427], "ζ = 1/3*": [20, 21, 22, 28, 39, 41, 42, 44, 54, 58, 59, 60, 64, 67, 69, "…", 416, 417, 422, 424, 426], "ζ = 1/2": [21, 24, 26, 34, 38, 39, 42, 42, 54, 56, 59, 63, 65, 68, 72, "…", 416, 417, 423, 424, 426]}, "(0, 0, ζ)": {"ζ = 0": [0, 0, 0, 14, 14, 45, 46, 46, 56, 56, 61, 61, 67, 67, 77, 81, 81, 81, 84, 84, 91, 96, 96, 96, 104, "…", 412, 416, 416, 418, 418, 423, 424], "ζ = 3/4*": [26, 35, 35, 42, 42, 43, 46, 46, 55, 59, 59, 64, 66, 66, 80, 80, 86, 86, 87, 90, 95, 95, 100, "…", 408, 414, 417, 417, 423, 423, 425], "ζ = 3/2": [45, 45, 45, 45, 47, 47, 58, 58, 58, 58, 65, 65, 74, 74, 74, 74, 81, 81, 88, 88, 88, 88, 96, 96, 107, 107, 107, 107, 113, 113, 118, 118, 119, 119, 119, 119, 132, 132, 133, 133, 133, 133, 149, 149, "…", 385, 385, 396, 396, 405, 405, 405, 405, 420, 420, 420, 420, 421, 421]}}, "density_of_states": {"bin_width_cm-1": 25, "percent_of_modes": [1, 5, 7, 8, 9, 9, 6, 7, 8, 7, 6, 5, 0, 0, 5, 7, 8, 0]}, "mean_frequency_cm-1": 207, "mean_frequency_by_element_cm-1": {"Sm": 97, "Ge": 213, "S": 243}, "debye_temperature_of_the_mean_frequency_K": 397, "widest_gap_cm-1": 67, "branch_groups": [{"branches": 90, "range_cm-1": [0, 299], "kinetic_energy_percent": {"S": 59, "Sm": 27, "Ge": 14}}, {"branches": 12, "range_cm-1": [366, 388], "kinetic_energy_percent": {"S": 86, "Ge": 13}}, {"branches": 12, "range_cm-1": [396, 427], "kinetic_energy_percent": {"S": 70, "Ge": 29}}], "zero_point_energy_meV_per_atom": 38.5, "vibrational_free_energy_meV_per_atom": {"50 K": 38, "100 K": 34, "200 K": 16, "298 K": -11, "600 K": -137, "1000 K": -363}, "vibrational_entropy_J_per_K_mol_atoms": {"50 K": 3.9, "100 K": 10.8, "200 K": 22.6, "298 K": 31.2, "600 K": 47.7, "1000 K": 60.2}, "isochoric_heat_capacity_J_per_K_mol_atoms": {"50 K": 6.5, "100 K": 13.5, "200 K": 20.2, "298 K": 22.5, "600 K": 24.3, "1000 K": 24.7}, "isochoric_specific_heat_at_298_K_J_per_g_K": 0.355, "mean_on_site_force_constant_N_per_m": {"Sm": 112, "Ge": 265, "S": 132}, "rms_displacement_along_one_axis_at_298_K_Å": {"Sm": 0.121, "Ge": 0.096, "S": 0.113}, "rms_displacement_along_one_axis_at_0_K_Å": {"Sm": 0.04, "Ge": 0.041, "S": 0.054}, "rms_displacement_by_axis_at_298_K_Å": {"Sm": {"c": 0.121, "perpendicular to c": 0.121}, "Ge": {"c": 0.097, "perpendicular to c": 0.096}, "S": {"c": 0.109, "perpendicular to c": 0.115}}}, "ground_state": {"method": "r²SCAN", "program": "our DFT code", "energy_above_hull_meV_per_atom": 0, "magnetic_order_without_4f_moments": "none"}, "notes_on_the_results": {"notes": ["The zone's boundary is listed only where a wave doubles the cell. The softest mode there has 73% of its kinetic energy on Sm and 18% on S. Sm moves furthest."]}, "run_times": {"this_property": ["Our DFT code, r²SCAN single point, 172 runs: from 22 s (38 atoms, 32 k-points) to 3.7 min (76 atoms, 16 k-points) on 16 vCPUs, summing to 4.8 h.", "Our DFT code, r²SCAN DFPT permittivity and Born charges with their ground state (38 atoms, 28 k-points, 192-point k-mesh for the field's response in a reduced basis): 23 min on 16 vCPUs (Intel Xeon).", "phonopy, phonon spectrum and thermal properties from given force constants (38 atoms): 10 s on 4 vCPUs (AMD EPYC).", "phonopy, phonon density of states from given force constants (38 atoms): 4 s on 4 vCPUs (AMD EPYC).", "phonopy, phonon dispersion from given force constants (38 atoms): 2 s on 4 vCPUs (AMD EPYC).", "Together these used 84 vCPU-hours."]}}